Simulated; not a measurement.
{"formula": "Zr3Pd4Cu2", "space_group": "C2/m", "property": "plasma frequency and Fermi velocity", "method": {"name": "r²SCAN", "program": "The DFT code and BoltzTraP2 26.3.1", "known_error": "In our tests on 28 metals, its plasma frequencies missed the measured ones by 13% in the median and were mostly too high, most of all in the magnets Fe and FeSn, at 1.7 and 2.6 times the measured."}, "notes": ["BoltzTraP2 interpolated the bands from 1016 irreducible k-points. The sums over the Fermi surface are at 300 K, without spin–orbit coupling. The plasma frequency is Drude's, unscreened. All electrons are taken to have one mean free path λ, which isn't calculated. Correlations that make electrons heavier are left out."], "values": {"plasma_frequency_eV": 3.15, "rms_fermi_velocity_1e5_m_per_s": 3.92, "resistivity_times_mean_free_path_1e-16_ohm_m2": 21.2, "lowest_plasma_frequency_eV": 2.47, "highest_plasma_frequency_eV": 3.93, "resistivity_times_mean_free_path_along_best_axis_1e-16_ohm_m2": 14.5, "resistivity_times_mean_free_path_along_worst_axis_1e-16_ohm_m2": 32.7}, "structure": {"cell": {"a": 13.315, "b": 3.473, "c": 6.973, "beta": 112.27}, "sites": [["Zr", "2a", 0, 0, 0], ["Zr", "4i", 0.1348, 0, 0.6634], ["Pd", "4i", 0.2045, 0, 0.3197], ["Pd", "4i", 0.4738, 0, 0.6791], ["Cu", "4i", 0.3254, 0, 0.0011]], "relaxed_in": "r²SCAN", "starting_structure": "a calculated one from the Alexandria database"}, "ground_state": {"method": "r²SCAN", "program": "dft", "energy_above_hull_meV_per_atom": 31, "magnetic_order": "none"}, "notes_on_the_results": {"notes": ["The plasma frequency is 3.93 eV along b, 2.89 at 11° from c and 2.47 at 11° from the normal to the bc plane, with a root mean square of 3.15. On their own k-mesh, these sums have 0.41 states per eV and atom at the Fermi level.", "The resistivity times λ is 14.5 × 10⁻¹⁶ Ω m² along b, 23.9 at 18° from [10−1] and 32.7 at 19° from [101], with a harmonic mean of 21.2."]}, "run_times": {"this_property": ["r²SCAN single point with band energies, 5 runs (9 atoms, 384 k-points): from 24 s (bands at 320 k-points) to 29 s (bands at 1,016 k-points) on 16 vCPUs (Intel Xeon), summing to 2.2 min.", "BoltzTraP2, band interpolation and Boltzmann transport, 3 runs (9 atoms, 4 bands): from 3 s (144 irreducible k-points) to 7 s (1,016 irreducible k-points) on 4 vCPUs (Intel Xeon), summing to 14 s.", "Together these used 36 vCPU-minutes."]}}